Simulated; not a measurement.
{"formula": "CaHPO4·2H2O", "space_group": "Cc", "property": "Seebeck coefficient against doping and temperature", "of": {"carriers": "holes"}, "method": {"name": "Boltzmann equation at a constant relaxation time, on r²SCAN's bands with spin–orbit coupling and without rVV10", "program": "The DFT code and BoltzTraP2 26.3.1", "known_error": "In our only tests with gaps over 1 eV in r²SCAN, on three oxides and TiCoSb, whose gaps reach 2.2 eV, it fell short of all 14 measured coefficients, typically by a third."}, "notes": ["BoltzTraP2 interpolated the bands from 140 k-points that symmetry leaves distinct, and misses further points near the edges by about 1 meV.", "Each mass is that of one parabolic band with as many holes and the same conductivity or Seebeck coefficient.", "While one sign of carrier conducts, the coefficient depends on how the relaxation time changes with energy, and not on its length. The second set of values has scattering in proportion to the density of states, which in doped crystals missed measurements by more, nearly always falling short, and sometimes had the wrong sign.", "Doping only moves the Fermi level in the static crystal's bands, which is crude at 10²¹ per cm³. Phonon drag and polarons are left out, and whether the crystal can be so doped or so heated isn't calculated.", "The remaining notes are on the crystal's structure and ground state.", "The gap in r²SCAN+rVV10 is typically 20 to 30% too narrow, by our tests."], "caution": "Some of these results are doubtful; see the notes after them.", "structure": {"cell": {"a": 6.279, "b": 15.057, "c": 5.773, "beta": 119.43}, "sites": [["Ca", "4a", 0, 0.171, 0], ["H", "4a", 0.0973, 0.4341, 0.0972], ["H", "4a", 0.2435, 0.0867, 0.5341], ["H", "4a", 0.2494, 0.0079, 0.3588], ["H", "4a", 0.2663, 0.4874, 0.753], ["H", "4a", 0.2919, 0.3296, 0.8895], ["P", "4a", 0.4823, 0.1771, 0.9857], ["O", "4a", 0.0731, 0.2822, 0.3099], ["O", "4a", 0.2199, 0.3683, 0.7276], ["O", "4a", 0.2475, 0.0732, 0.3688], ["O", "4a", 0.2622, 0.4482, 0.2377], ["O", "4a", 0.2879, 0.1059, 0.8517], ["O", "4a", 0.387, 0.2472, 0.1061]], "relaxed_in": "r²SCAN+rVV10", "starting_structure": "a measured one, of the deuterated compound, from the Crystallography Open Database"}, "values": {"net_doping_per_cm3": [1e+18, 1e+19, 1e+20, 1e+21], "seebeck_coefficient_microvolt_per_K": {"300 K": [790, 592, 394, 196], "600 K": [826, 628, 429, 228], "900 K": [842, 644, 445, 244]}, "seebeck_coefficient_with_scattering_by_density_of_states_microvolt_per_K": {"300 K": [774, 576, 378, 182], "600 K": [820, 621, 423, 222], "900 K": [840, 642, 443, 243]}, "seebeck_coefficient_by_axis_microvolt_per_K": {"best conducting": {"300 K": [789, 591, 392, 194], "600 K": [825, 626, 428, 226], "900 K": [838, 640, 441, 239]}, "second": {"300 K": [800, 602, 404, 205], "600 K": [833, 635, 436, 235], "900 K": [854, 655, 457, 256]}, "third": {"300 K": [752, 553, 355, 160], "600 K": [811, 613, 415, 217], "900 K": [852, 654, 456, 259]}}, "conductivity_over_relaxation_time_1e18_per_ohm_m_s": {"300 K": [0.0023, 0.023, 0.23, 2.2], "600 K": [0.0016, 0.016, 0.16, 1.5], "900 K": [0.0012, 0.012, 0.12, 1.1]}, "conductivity_over_relaxation_time_by_axis_1e18_per_ohm_m_s": {"best conducting": {"300 K": [0.0053, 0.053, 0.53, 5.0], "600 K": [0.0036, 0.036, 0.36, 3.4], "900 K": [0.0027, 0.027, 0.26, 2.5]}, "second": {"300 K": [0.0014, 0.014, 0.14, 1.4], "600 K": [0.001, 0.011, 0.1, 1.0], "900 K": [0.00081, 0.0081, 0.081, 0.77]}, "third": {"300 K": [0.00016, 0.0016, 0.016, 0.13], "600 K": [8.9e-05, 0.00089, 0.0088, 0.08], "900 K": [6.5e-05, 0.00065, 0.0065, 0.061]}}, "fermi_level_below_the_valence_band_top_eV": {"300 K": [-0.19, -0.13, -0.07, 0.0], "600 K": [-0.42, -0.3, -0.18, -0.06], "900 K": [-0.67, -0.49, -0.31, -0.12]}, "conductivity_mass_in_electron_masses": {"300 K": [12, 12, 12, 13], "600 K": [18, 18, 18, 19], "900 K": [24, 24, 24, 25]}, "seebeck_mass_in_electron_masses": {"300 K": [10, 10, 9.9, 9.2], "600 K": [6.6, 6.6, 6.5, 6.1], "900 K": [5.0, 5.0, 4.9, 4.6]}, "highest_power_factor_over_relaxation_time_1e10_W_per_m_K2_s": {"300 K": 8.2, "600 K": 7.8, "900 K": 6.6}, "doping_at_that_power_factor_per_cm3": {"300 K": 1e+21, "600 K": 1e+21, "900 K": 1e+21}, "seebeck_coefficient_at_that_power_factor_microvolt_per_K": {"300 K": 196, "600 K": 228, "900 K": 244}, "gap_of_these_bands_eV": 6.23}, "ground_state": {"method": "r²SCAN+rVV10", "program": "dft", "energy_above_hull_meV_per_atom": 0, "magnetic_order": "none"}, "notes_on_the_results": {"notes": ["The holes are so heavy that they may hop rather than move in bands, which the calculation assumes.", "The bands have a gap of 6.23 eV, against a gap of 6.23 eV without spin–orbit coupling.", "Within 0.3 eV of their top, the valence bands have maxima at the zone-boundary point k = (0, 1, 0) (one valley), at the zone-boundary point k = (0.5, 0.5, 0) (one valley, in one spin–orbit branch, 0.06 eV lower) and at Γ (one valley, in one spin–orbit branch, 0.07 eV lower). Here k is in the reciprocal axes of the conventional cell. Valleys with a barrier of under 15 meV between them count as one. Where the coupling parts the spins, a valley that is named for a point may lie beside it.", "The values without an axis are for grains of all orientations side by side. In so low a symmetry the axes are the conductivity's principal ones, which are found anew at each doping and temperature. It can conduct under 5% as well along the third as it does at best, so the coefficient there is of little use.", "The highest power factor is sought among the dopings of 10¹⁷ to 10²¹ per cm³ that give the coefficient the carriers' own sign, and leave the Fermi level within 0.5 eV of the gap. At 300, 600 and 900 K it is still rising at one of those limits."]}, "run_times": {"this_property": ["r²SCAN single point (26 atoms, 40 k-points): 12 s on 4 vCPUs (AMD EPYC).", "r²SCAN single point (26 atoms, 162 k-points): 13 s on 16 vCPUs (AMD EPYC).", "r²SCAN single point with band energies, 2 runs (26 atoms, 40 k-points): 7 s (bands at 38 k-points) and 18 s (bands at 112 k-points) on 16 vCPUs (AMD EPYC).", "r²SCAN+SOC single point with band energies, 3 runs (26 atoms, 40 k-points): from 29 s (bands at 42 k-points) to 50 s (bands at 78 k-points) on 16 vCPUs (AMD EPYC), summing to 1.9 min.", "BoltzTraP2, band interpolation and Boltzmann transport (26 atoms, 22 bands, 140 irreducible k-points): 9 s on 4 vCPUs (AMD EPYC).", "BoltzTraP2, band interpolation and search for valleys (26 atoms, 22 bands, 140 irreducible k-points): 3 s on 4 vCPUs (AMD EPYC).", "Together these used 42 vCPU-minutes."]}}